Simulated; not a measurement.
{"formula": "Sc2Ir5GaB2", "space_group": "P4/mbm", "property": "orbital make-up of the electronic states", "method": {"name": "r²SCAN, with Löwdin's projections of the states", "program": "our DFT code", "known_error": "In our tests on 61 crystals, our DFT code and VASP agreed within 0.05 eV on a centre and 1 point on a share nine times in ten, but another choice of orbitals often changes a share by 10 to 60% of itself, and typically moves a centre by 0.1 eV, or by 0.3 for an early metal's d and 0.7 for a metal's p."}, "notes": ["Our DFT code projects the states on free atoms' orbitals, made orthogonal by Löwdin's method, and our own script averages over energy, so counts and shares are approximate.", "A shell's centre is the mean energy of the middle 80% of its filled states, over all its element's atoms, and its marks are the means around their 10% and 90% points. Its count includes its share of the bonds, so a formally empty shell has one too.", "Energies are from the Fermi level, and states are counted down to −12 eV, or −17 for Sc 3d, Ga 4s, Ga 4p and B 2p. A shell may have gaps between its marks, so its centre is a mean and needn't be a level. Weight in a distant band can pull a mark far out, and the centre too.", "Densities of states are of both spins, and are converged to about 5%, except beside narrow peaks and in dips. Those at the Fermi level are averaged over about 0.1 eV, so beside a steep edge they take in its tail.", "The rest of the states lies in shells that aren't named, such as most elements' outer s, or in no orbital, as between the atoms. Most metals' empty p shells aren't projected on, so their neighbours' counts and shares take in part of that weight.", "The d shell of Sc is wide enough to take in part of the neighbours' states, so its weight in the filled states and at the Fermi level can be too high.", "These states are calculated without spin–orbit coupling, which would split Ir 5d."], "caution": "The crystal's structure or ground state is in some doubt; see the notes after the results.", "values": {"filled_shells": {"Sc 3d": {"electrons_per_atom": 1.8, "centre_eV": -3.17, "lower_mark_eV": -6.7, "upper_mark_eV": -0.7}, "Ir 5d": {"electrons_per_atom": 7.9, "centre_eV": -3.71, "lower_mark_eV": -6.6, "upper_mark_eV": -1.6}, "Ga 4s": {"electrons_per_atom": 1.1, "centre_eV": -8.14, "lower_mark_eV": -10.2, "upper_mark_eV": -5.0}, "Ga 4p": {"electrons_per_atom": 2.4, "centre_eV": -4.46, "lower_mark_eV": -8.2, "upper_mark_eV": -1.6}, "B 2p": {"electrons_per_atom": 2.6, "centre_eV": -5.45, "lower_mark_eV": -7.9, "upper_mark_eV": -1.9}}, "states_at_the_fermi_level_per_eV_per_atom": 0.11, "mean_states_per_eV_per_atom_in_ranges_from_the_fermi_level": {"−1.5 to 0 eV": 0.35, "−0.3 to 0 eV": 0.17, "0 to 0.3 eV": 0.12, "0 to 1.5 eV": 0.41}, "shares_at_the_fermi_level_percent": {"Ir 5d": 63, "Sc 3d": 13, "B 2p": 10, "Ga 4p": 2, "the rest": 12}, "states_at_the_fermi_level_per_eV_per_atom_of_its_element": {"Sc 3d": 0.074, "Ir 5d": 0.14, "Ga 4s": 0.004, "Ga 4p": 0.025, "B 2p": 0.056}}, "structure": {"cell": {"a": 9.366, "c": 3.038}, "sites": [["Sc", "4g", 0.176, 0.676, 0], ["Ir", "2c", 0, 0.5, 0.5], ["Ir", "8j", 0.0702, 0.2163, 0.5], ["Ga", "2a", 0, 0, 0], ["B", "4g", 0.3756, 0.8756, 0]], "relaxed_in": "r²SCAN", "starting_structure": "a calculated one from the Materials Project"}, "ground_state": {"method": "r²SCAN", "program": "our DFT code", "energy_above_hull_meV_per_atom": 0, "magnetic_order": "none"}, "notes_on_the_results": {"notes": ["Within 1.5 eV of the Fermi level the density of states, per eV and atom and averaged over about 0.1 eV, is highest (0.86) at the upper end of that range. Within 1.5 eV of the Fermi level it is lowest (0.089) at +0.05 eV.", "The remaining notes are on the crystal's structure and ground state.", "The ground state's bands, in r²SCAN, touch or overlap only slightly, and that functional can close a real gap."]}, "run_times": {"this_property": ["Our DFT code, r²SCAN single point with density of states (20 atoms, 192 k-points, 1,078-point k-mesh for the density of states): 41 s on 16 vCPUs (AMD EPYC)."]}}